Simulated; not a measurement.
{"formula": "Rb2AgAuBr6", "space_group": "I4/mmm", "property": "effective masses", "method": {"name": "r²SCAN+rVV10 without spin–orbit coupling or phonons, as the bare bands' conductivity masses, averaged over each edge's carriers at 300 K", "program": "The DFT code and BoltzTraP2 26.3.1", "known_error": "We have no test on the edges of a gap that may lie between d levels, whose masses depend strongly on the functional."}, "notes": ["A carrier's mass is the harmonic mean over directions.", "The distance to the next band is the least at one k-point, among the states within 0.1 eV of the edge.", "Spin–orbit coupling on its heavy atoms can change the masses markedly.", "Values are capped at 50 mₑ. A heavier mass is only rough, and the interpolation's noise can make it far too light.", "Coordinates of k are in the reciprocal axes of the conventional cell.", "The remaining notes are on the crystal's structure and ground state.", "r²SCAN+rVV10 puts Cu's and Ag's filled d levels too high, so such a compound's gap is typically 1 to 2 eV too narrow, and can close."], "caution": "Some of these results are doubtful; see the notes after them.", "structure": {"cell": {"a": 7.508, "c": 11.313}, "sites": [["Rb", "4d", 0, 0.5, 0.25], ["Ag", "2a", 0, 0, 0], ["Au", "2b", 0, 0, 0.5], ["Br", "4e", 0, 0, 0.2236], ["Br", "8h", 0.2657, 0.2657, 0]], "relaxed_in": "r²SCAN+rVV10", "starting_structure": "a calculated one from the Alexandria database"}, "values": {"electron_mass_mₑ": 0.32, "electron_masses_by_direction_mₑ": {"in the ab plane": 0.21, "along c": "over 50"}, "electron_density_of_states_mass_mₑ": 1.9, "effective_density_of_conduction_states_at_300_K_per_cm3": 6.6e+19, "conduction_bottom_at": "near k = (0.5, 0, 0.06)", "distance_to_the_next_conduction_band_eV": 2.85, "hole_mass_mₑ": 0.33, "hole_masses_by_direction_mₑ": {"in the ab plane": 0.3, "along c": 0.42}, "hole_density_of_states_mass_mₑ": 0.93, "effective_density_of_valence_states_at_300_K_per_cm3": 2.3e+19, "valence_top_at": "near k = (0.3, 0, 0.02)", "distance_to_the_next_valence_band_eV": 0.86}, "ground_state": {"method": "r²SCAN+rVV10", "program": "dft", "energy_above_hull_meV_per_atom": 0, "magnetic_order": "none"}, "notes_on_the_results": {"notes": ["Electrons, whose edge lies at a point near k = (0.5, 0, 0.06): 0.21 mₑ in the ab plane and 51 along c, with a harmonic mean of 0.32. Their density-of-states mass, with all bands and valleys, is 1.91 mₑ. At the edge's own wavevector, the next band lies 3.35 eV higher. Among the states within 0.1 eV of the edge, that vertical distance falls to about 2.85 eV.", "The gap of these bands, 0.30 eV, is well under HSE06's with spin–orbit coupling, 0.73, so a light band's mass is probably too light."]}, "run_times": {"this_property": ["r²SCAN+rVV10 single point with band energies, 2 runs (10 atoms, 75 k-points): 10 s (bands at 27 k-points) and 10 s (bands at 2 k-points) on 4 vCPUs (AMD EPYC).", "r²SCAN+rVV10 single point with band energies, 5 runs (10 atoms, 75 k-points): from 11 s (bands at 252 k-points) to 22 s (bands at 320 k-points) on 16 vCPUs (AMD EPYC), summing to 74 s.", "BoltzTraP2, band interpolation and Boltzmann transport (10 atoms, 2 bands, 655 irreducible k-points): 12 s on 4 vCPUs (Intel Xeon).", "Together these used 22 vCPU-minutes."]}}